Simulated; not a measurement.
{"formula": "Sr2GeO4", "space_group": "Fddd", "property": "large polarons", "method": {"name": "r²SCAN, by Fröhlich's model and Feynman's solution of it, from the band masses, the Born charges and the vibrations at Γ", "program": "dft", "known_error": "In our tests on six simple semiconductors and halides, the electrons' coupling lay within 20% of the value that follows from measurements in five (listed by Devreese, arXiv:cond-mat/0004497) and was half of it in CuCl (whose measured phonon we took from memory), and holes, edges of d or f bands and compounds of Pb, Bi or Po weren't tested."}, "notes": ["Masses are in electron masses, at the polar phonons' energy from each band edge, and α is the Fröhlich coupling. The model leaves out short-range forces, which can trap a carrier whatever its α.", "Here k is in the reciprocal vectors of the cell that is given.", "The remaining notes are on the crystal's structure and ground state.", "The gap in r²SCAN is typically 20 to 30% too narrow, by our tests."], "structure": {"origin_choice": 2, "cell": {"a": 6.574, "b": 10.463, "c": 13.05}, "sites": [["Sr", "16f", 0.125, 0.439, 0.125], ["Ge", "8a", 0.125, 0.125, 0.125], ["O", "32h", 0.0327, 0.2689, 0.4441]], "relaxed_in": "r²SCAN", "starting_structure": "a calculated one from the Alexandria database"}, "values": {"electron_frohlich_coupling": 2.17, "electron_polaron_binding_meV": 121, "electron_polaron_mass_m_e": 0.62, "hole_frohlich_coupling": null, "hole_polaron_binding_meV": null, "hole_polaron_mass_m_e": null, "mean_longitudinal_polar_phonon_meV": 54}, "ground_state": {"method": "r²SCAN", "program": "dft", "energy_above_hull_meV_per_atom": 22, "magnetic_order": "none"}, "notes_on_the_results": {"notes": ["ε∞ is 3.05 and ε₀ is 8.40, and 1/ε∞ − 1/ε₀, as a mean over directions, is 0.208. The longitudinal polar modes that screen most lie between 27 and 94 meV. One mean stands for them only roughly.", "Electrons, at Γ: the conductivity mass is 0.41, and α uses ⟨√m⟩² = 0.41. Summed over the polar modes, α is 2.17, and with a mean phonon of 54 meV the length √(ħ/2mω) is 13.1 Å. The polaron is bound by 121 meV, and its mass is 0.62.", "Holes, at a point near k = (0, 0.62, 0): the conductivity mass is 2.1, and α uses ⟨√m⟩² = 2.2. Summed over the polar modes, α is 5.03, and with a mean phonon of 54 meV the length √(ħ/2mω) is 5.7 Å. The polaron is bound by 294 meV, and its mass is 8.6. So heavy a carrier, with so short a length, may really be a small polaron, which this model doesn't describe. None of these numbers for the holes counts as a value, since in r²SCAN another valley at a point near k = (0.59, 0, 0), or a flat stretch of the band, lies within 0.05 eV of their edge, and the model leaves that out.", "The remaining notes are on the crystal's structure and ground state.", "The crystal lies 22 meV per atom above another structure of this formula, one from the Materials Project in space group Pna2_1."]}, "run_times": {"this_property": ["r²SCAN DFPT Γ-point phonons, permittivity and Born charges with their ground state (14 atoms, 45 k-points, further k-points of its own for the field's response): 28 s on 16 vCPUs (AMD EPYC).", "r²SCAN single point with band energies, 4 runs (14 atoms, 45 k-points): from 5 s (bands at 1 k-point) to 8 s (bands at 56 k-points) on 4 vCPUs (AMD EPYC), summing to 23 s.", "r²SCAN single point with band energies (14 atoms, 45 k-points, bands at 99 k-points): 10 s on 16 vCPUs (Intel Xeon).", "Together these used 12 vCPU-minutes."]}}